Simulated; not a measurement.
{"formula": "Ag3InTiTe4", "space_group": "P-43m", "property": "Bader charges", "method": {"name": "r²SCAN+rVV10, with Bader's analysis of the density", "program": "our DFT code", "known_error": "In our tests on over 100 crystals, our DFT code's and VASP's mean charges of an element differed by 0.01 e in the median, and by about 0.3 e at most, in perchlorates, where our DFT code's match a calculation with all the electrons."}, "notes": ["A Bader charge is not an oxidation state: in a salt it's usually smaller, and in an alloy it also counts how the atoms share the space.", "Our own script averages the atoms' charges, and gives any maximum of the density on a bond between two like atoms of a non-metal or metalloid to those atoms.", "The values leave out spin–orbit coupling.", "The remaining notes are on the crystal's structure and ground state.", "r²SCAN+rVV10 puts Cu's and Ag's filled d levels too high, so such a compound's gap is typically 0.6 to 1.1 eV too narrow, and can close.", "With spin–orbit coupling a gap in r²SCAN+rVV10 is usually too narrow, so it needn't be nearer the real one than the gap without."], "structure": {"cell": {"a": 6.628}, "sites": [["Ag", "3c", 0, 0.5, 0.5], ["In", "1a", 0, 0, 0], ["Ti", "1b", 0.5, 0.5, 0.5], ["Te", "4e", 0.2698, 0.2698, 0.2698]], "relaxed_in": "r²SCAN+rVV10", "starting_structure": "a calculated one from the Open Quantum Materials Database"}, "values": {"mean_charges_e": {"Ag": 0.11, "In": 0.61, "Ti": 1.43, "Te": -0.59}, "mean_basin_volumes_Å3": {"Ag": 25.8, "In": 33.5, "Ti": 12.4, "Te": 42.0}}, "ground_state": {"method": "r²SCAN+rVV10", "program": "our DFT code", "energy_above_hull_meV_per_atom": 150, "magnetic_order": "none"}, "run_times": {"this_property": ["Our DFT code, r²SCAN+rVV10 single point with Bader charges (9 atoms, 128 k-points): 25 s on 4 vCPUs (AMD EPYC)."]}}